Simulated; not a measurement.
{"material": "amorphous SiO₂/largely crystalline HfO₂ with an oxide layer of 75% Sr and 25% Ti", "family": "dipole layers between amorphous silica and largely crystalline hafnia", "design": {"dopant": "Ti", "codopant": "Sr", "share": 75}, "added_cations_1e14_per_cm2": {"Sr": 5.44, "Ti": 1.81}, "method": "Learned potentials made this structure. NEP89 quenched the two films, and PET-MAD relaxed them, and then, with every mass set to 25 u, melted the middle of the stack at 5000 K, held it at 3200 K for 4.5 ps, cooled it to 1400 K in 9 ps and then to 100 K, and relaxed it. r²SCAN at 500 eV (PAW, Γ point, dipole correction) then relaxed it for up to 12 steps, towards 0.12 eV/Å. Atoms tagged 0 stayed where the potentials put them, and those tagged 2 moved as one body. The undoped stacks' and crystalline oxides' values were calculated beforehand in the DFT code, with the same PAW files. A threshold shift is the vacuum step of a blank, which is the same stack with a layer of HfO₂, less this stack's.", "check_against_measurements": "This method missed its check: for six elements, differences between mean shifts were 0.32 V off, where 0.25 was allowed and predicting no change gives 0.44. That supports a large change's direction, and not its size. The other quantities are unchecked. Measured with Sr alone, in other stacks: the most negative of five caps of unknown dose (Kirsch et al., Applied Physics Letters, 2008), whose shifts were 0.25 to 0.6 V in size (Sivasubramani et al., VLSI Symposium 2007). Measured with Ti alone, in other stacks: about +0.25 V for 1 nm of its oxide (Maeng et al., Applied Physics Letters 96, 082905, 2010).", "limits": "There is no silicon channel, gate metal or fixed charge, and the layer was put at the interface by hand. The potentials have no explicit long-range electrostatics. PET-MAD's energies favour large dipoles more than r²SCAN's do, so it probably exaggerates differences between layers. The slab's free faces can set its gap. The melt's height is fixed by an assumed volume for each oxide, which the added thickness mostly repeats.", "note": "This is one small glass. Its step scatters from glass to glass by 0.6 to 1.2 V, depending on the layer, so only the mean of many is a prediction. A state's shares are as the DFT code divides it among the atoms, and another division would give other shares.", "zero_of_the_shifts": "The blank only adds HfO₂ to HfO₂, which should shift nothing, yet its vacuum step lies 0.26 ± 0.05 V from that of the stack with no layer, for an unknown cause. So the zero of these shifts is unsure by about that much, and those from the blank were mostly more negative than the measured ones.", "threshold_shift_of_all_cells_V": {"mean": -0.927, "standard_error": 0.08, "cells": 128, "mean_from_the_stack_with_no_layer": -0.662}, "r2SCAN": {"vacuum_step_hafnia_less_silica_eV": 0.196, "slab_gap_eV": 3.241, "highest_filled_state_shares": {"Si": 0.0, "O": 0.95, "Hf": 0.04, "Sr": 0.0, "Ti": 0.0}, "lowest_empty_state_shares": {"Si": 0.02, "O": 0.23, "Hf": 0.01, "Sr": 0.01, "Ti": 0.73}, "threshold_shift_V": -2.128, "largest_force_left_eV_per_angstrom": 0.09, "dopants": {"Sr": {"effective_coordination_number": 5.78, "oxygen_bond_angstrom": 2.552, "share_of_its_oxygens_on_Si": 0.61, "share_of_its_oxygens_on_Hf": 0.48}, "Ti": {"effective_coordination_number": 3.53, "oxygen_bond_angstrom": 1.809, "share_of_its_oxygens_on_Si": 0.62, "share_of_its_oxygens_on_Hf": 0.25}}, "Si_O_Si_bridges": 41, "oxygens_on_one_Si": 14, "O_O_bonds": 0}, "structure_from_the_learned_potentials": {"cell_angstrom": [10.5, 10.5, 29.0], "elements": "Si O O O O Si Si O O O Si O Si O O Si Si O Si Si O O O O O O O Si O O Si O O O O O O O Si O Si Si O O Si O Si O O O O Si O O O O Si O O O Si O O Si O O Si O O Si Si Si O Hf Hf O O O O O O O O Hf O Hf O O O O O Hf O Hf O Hf O O O O O Hf Hf O O Hf Hf O O O O O Hf Hf O O O O Hf Hf O O O O Hf Hf O O O O Hf Hf O O Hf Hf O Hf Hf O O O Hf O O O Sr O Sr Ti Sr O O Sr Sr O Sr O O O O Ti", "tags": "000001011011011100101010101100101100001101100101011011011110000110100100221222121111112221212121122121112212111222111122122112111222222112212211111111111111111111", "positions_angstrom": [[2.89, 8.423, 5.751], [7.888, 6.806, 6.099], [8.286, 2.009, 7.077], [9.665, 8.575, 5.603], [4.387, 8.602, 5.176], [9.543, 1.115, 15.463], [6.776, 9.222, 8.632], [4.299, 3.612, 9.713], [3.24, 1.721, 16.0], [8.072, 8.752, 7.768], [9.568, 0.672, 12.567], [0.028, 6.034, 10.453], [1.938, 3.24, 6.818], [7.305, 10.492, 9.474], [7.354, 6.478, 12.215], [9.489, 5.036, 9.745], [1.843, 8.073, 8.292], [3.144, 2.26, 6.338], [6.262, 7.189, 13.181], [1.388, 6.0, 6.293], [6.104, 1.965, 10.514], [4.971, 0.527, 5.586], [5.519, 6.053, 14.067], [1.742, 9.541, 5.394], [6.487, 4.087, 12.432], [8.966, 5.626, 8.287], [9.014, 4.684, 13.411], [2.683, 2.657, 14.69], [0.643, 9.047, 7.751], [0.4, 2.81, 6.514], [0.302, 2.11, 9.977], [2.182, 4.626, 6.055], [5.083, 7.602, 12.043], [8.176, 4.83, 10.674], [7.006, 9.18, 5.341], [5.868, 2.868, 6.03], [1.496, 6.551, 7.824], [10.315, 5.756, 5.995], [5.115, 8.889, 10.999], [6.088, 8.206, 9.742], [8.16, 8.385, 6.174], [6.917, 0.616, 10.938], [8.097, 0.964, 11.921], [10.125, 0.452, 6.123], [8.85, 5.644, 6.664], [1.856, 2.501, 10.519], [0.329, 9.528, 6.213], [1.819, 7.864, 9.89], [4.987, 1.571, 8.089], [10.083, 3.536, 9.694], [1.82, 7.038, 12.338], [9.874, 1.693, 7.095], [8.432, 7.554, 16.338], [6.022, 10.03, 11.705], [2.157, 7.042, 5.315], [3.76, 9.462, 10.528], [7.918, 4.912, 12.343], [2.521, 5.24, 10.44], [10.149, 9.742, 12.923], [5.635, 9.435, 7.505], [4.702, 1.822, 6.497], [6.578, 3.609, 8.391], [3.113, 8.473, 7.368], [1.53, 6.535, 10.877], [10.467, 1.191, 11.252], [1.97, 3.516, 8.403], [2.653, 3.742, 9.834], [10.328, 1.296, 8.58], [8.047, 4.34, 6.2], [5.502, 2.616, 9.197], [7.188, 3.207, 6.922], [5.518, 9.542, 5.892], [3.453, 2.15, 21.997], [10.452, 0.68, 23.39], [8.69, 7.363, 18.353], [6.948, 2.15, 22.001], [5.197, 4.637, 23.767], [5.203, 7.078, 23.818], [3.366, 8.742, 18.115], [5.204, 9.887, 23.763], [6.926, 8.968, 18.001], [3.734, 6.175, 18.365], [8.681, 8.69, 20.109], [3.521, 10.061, 19.613], [7.237, 3.391, 18.191], [0.017, 4.871, 19.649], [10.449, 4.678, 21.81], [10.447, 7.401, 22.004], [10.457, 9.929, 21.806], [0.048, 3.586, 18.02], [1.705, 9.884, 23.761], [1.695, 7.391, 18.185], [3.45, 4.678, 21.811], [3.246, 4.604, 19.586], [10.45, 2.152, 22.004], [7.079, 4.691, 19.668], [1.66, 9.044, 20.123], [3.45, 7.399, 22.007], [8.698, 4.637, 23.765], [8.408, 0.663, 19.412], [6.954, 7.397, 21.998], [1.578, 2.134, 17.437], [6.834, 9.991, 19.718], [6.098, 3.432, 15.401], [1.704, 1.826, 23.813], [3.453, 0.68, 23.388], [5.122, 7.557, 18.122], [8.696, 7.082, 23.825], [8.943, 2.318, 16.357], [3.604, 3.904, 14.149], [8.747, 5.924, 19.898], [3.456, 9.924, 21.806], [6.951, 5.931, 23.394], [8.699, 3.267, 22.292], [5.165, 3.9, 20.058], [0.22, 1.169, 18.722], [10.313, 6.181, 18.001], [8.829, 3.43, 20.179], [6.949, 0.682, 23.392], [8.7, 8.517, 22.289], [5.324, 7.77, 16.217], [1.698, 4.634, 23.766], [8.704, 9.89, 23.757], [5.206, 8.61, 20.115], [8.948, 2.327, 18.41], [1.7, 8.515, 22.289], [2.764, 0.937, 18.522], [5.305, 0.658, 19.398], [6.713, 6.322, 18.533], [5.198, 1.83, 23.82], [5.199, 3.269, 22.292], [5.203, 8.515, 22.291], [1.694, 7.076, 23.819], [6.951, 9.927, 21.809], [10.446, 5.93, 23.395], [6.973, 8.972, 15.837], [1.624, 3.521, 20.247], [1.701, 3.268, 22.29], [3.447, 5.929, 23.397], [10.45, 8.711, 18.112], [8.698, 1.83, 23.819], [6.951, 4.675, 21.81], [10.333, 9.98, 19.651], [2.833, 9.251, 14.417], [1.633, 7.099, 16.279], [8.557, 10.314, 15.603], [5.82, 5.707, 10.335], [1.358, 3.241, 15.377], [5.124, 2.326, 17.534], [5.463, 4.157, 14.052], [9.838, 4.629, 15.702], [6.884, 8.411, 13.93], [2.988, 3.537, 17.95], [0.069, 8.789, 15.371], [1.94, 9.72, 12.068], [2.945, 1.415, 13.619], [3.203, 6.835, 14.569], [1.673, 6.05, 19.763], [9.63, 1.614, 13.89], [5.412, 10.462, 15.456], [0.522, 0.707, 16.033], [3.732, 0.18, 14.925]]}, "structure_after_r2SCAN": {"cell_angstrom": [10.5, 10.5, 29.0], "elements": "Si O O O O Si Si O O O Si O Si O O Si Si O Si Si O O O O O O O Si O O Si O O O O O O O Si O Si Si O O Si O Si O O O O Si O O O O Si O O O Si O O Si O O Si O O Si Si Si O Hf Hf O O O O O O O O Hf O Hf O O O O O Hf O Hf O Hf O O O O O Hf Hf O O Hf Hf O O O O O Hf Hf O O O O Hf Hf O O O O Hf Hf O O O O Hf Hf O O Hf Hf O Hf Hf O O O Hf O O O Sr O Sr Ti Sr O O Sr Sr O Sr O O O O Ti", "tags": "000001011011011100101010101100101100001101100101011011011110000110100100221222121111112221212121122121112212111222111122122112111222222112212211111111111111111111", "positions_angstrom": [[2.89, 8.423, 5.751], [7.888, 6.806, 6.099], [8.286, 2.009, 7.077], [9.665, 8.575, 5.603], [4.387, 8.602, 5.176], [9.163, 1.456, 15.313], [6.776, 9.222, 8.632], [4.248, 3.611, 9.694], [2.809, 2.013, 15.886], [8.072, 8.752, 7.768], [9.432, 0.751, 12.531], [-0.007, 5.996, 10.46], [1.938, 3.24, 6.818], [7.26, 10.511, 9.459], [7.089, 6.686, 12.155], [9.393, 5.062, 9.771], [1.843, 8.073, 8.292], [3.144, 2.26, 6.338], [5.928, 7.376, 13.065], [1.388, 6.0, 6.293], [6.09, 2.037, 10.503], [4.971, 0.527, 5.586], [5.198, 6.236, 13.948], [1.742, 9.541, 5.394], [6.312, 4.282, 12.369], [8.966, 5.626, 8.287], [8.847, 5.008, 13.358], [2.296, 2.887, 14.532], [0.643, 9.047, 7.751], [0.4, 2.81, 6.514], [0.204, 2.151, 9.976], [2.182, 4.626, 6.055], [4.778, 7.718, 11.872], [8.046, 5.013, 10.66], [7.006, 9.18, 5.341], [5.868, 2.868, 6.03], [1.496, 6.551, 7.824], [10.315, 5.756, 5.995], [4.888, 8.975, 10.807], [5.996, 8.239, 9.692], [8.16, 8.385, 6.174], [6.786, 0.626, 10.903], [7.937, 0.864, 11.928], [10.125, 0.452, 6.123], [8.85, 5.644, 6.664], [1.74, 2.563, 10.538], [0.329, 9.528, 6.213], [1.759, 7.829, 9.881], [4.987, 1.571, 8.089], [9.918, 3.536, 9.687], [1.707, 7.068, 12.339], [9.874, 1.693, 7.095], [7.952, 7.916, 16.164], [5.728, 10.13, 11.559], [2.157, 7.042, 5.315], [3.573, 9.556, 10.228], [7.719, 5.147, 12.316], [2.508, 5.26, 10.444], [10.024, 9.838, 12.919], [5.635, 9.435, 7.505], [4.702, 1.822, 6.497], [6.578, 3.609, 8.391], [3.113, 8.473, 7.368], [1.473, 6.526, 10.889], [10.316, 1.216, 11.203], [1.97, 3.516, 8.403], [2.604, 3.753, 9.853], [10.328, 1.296, 8.58], [8.047, 4.34, 6.2], [5.476, 2.646, 9.184], [7.188, 3.207, 6.922], [5.518, 9.542, 5.892], [2.9, 2.57, 21.775], [9.899, 1.099, 23.168], [8.145, 7.76, 18.192], [6.395, 2.569, 21.779], [4.645, 5.057, 23.545], [4.65, 7.498, 23.596], [2.84, 9.198, 17.854], [4.651, 10.306, 23.541], [6.404, 9.359, 17.778], [3.186, 6.627, 18.177], [8.136, 9.112, 19.895], [2.99, 10.458, 19.416], [6.735, 3.834, 17.952], [-0.52, 5.274, 19.464], [9.896, 5.097, 21.588], [9.894, 7.821, 21.782], [9.905, 10.348, 21.584], [-0.445, 4.009, 17.817], [1.152, 10.303, 23.539], [1.183, 7.791, 18.049], [2.897, 5.098, 21.589], [2.714, 5.02, 19.377], [9.898, 2.572, 21.782], [6.543, 5.095, 19.453], [1.124, 9.427, 19.884], [2.898, 7.818, 21.785], [8.146, 5.057, 23.543], [7.855, 1.05, 19.062], [6.402, 7.816, 21.776], [1.089, 2.533, 17.289], [6.309, 10.396, 19.504], [5.687, 3.647, 15.3], [1.152, 2.245, 23.591], [2.9, 1.099, 23.166], [4.599, 7.984, 17.924], [8.144, 7.501, 23.602], [8.556, 2.708, 16.118], [3.287, 4.052, 13.926], [8.196, 6.337, 19.711], [2.904, 10.343, 21.584], [6.398, 6.351, 23.172], [8.146, 3.687, 22.07], [4.628, 4.3, 19.817], [-0.303, 1.61, 18.57], [9.794, 6.604, 17.86], [8.292, 3.832, 19.948], [6.397, 1.101, 23.17], [8.147, 8.937, 22.067], [4.847, 8.127, 16.008], [1.145, 5.053, 23.544], [8.152, 10.31, 23.535], [4.664, 9.015, 19.882], [8.433, 2.752, 18.162], [1.147, 8.934, 22.067], [2.252, 1.4, 18.424], [4.778, 1.044, 19.192], [6.16, 6.739, 18.353], [4.646, 2.25, 23.598], [4.647, 3.689, 22.07], [4.651, 8.935, 22.068], [1.142, 7.496, 23.597], [6.398, 10.347, 21.587], [9.893, 6.349, 23.173], [6.531, 9.335, 15.643], [1.095, 3.931, 20.011], [1.148, 3.687, 22.068], [2.895, 6.349, 23.175], [9.921, 9.121, 17.907], [8.146, 2.25, 23.597], [6.399, 5.094, 21.588], [9.792, 10.396, 19.425], [2.513, 9.427, 14.304], [1.111, 7.36, 16.147], [8.126, 10.681, 15.397], [5.611, 5.782, 10.314], [0.994, 3.566, 15.177], [4.612, 2.747, 17.428], [5.139, 4.334, 13.906], [9.66, 5.161, 15.616], [6.468, 8.664, 13.765], [2.49, 3.993, 17.709], [-0.384, 9.085, 15.286], [1.774, 9.719, 11.983], [2.512, 1.582, 13.522], [2.894, 7.026, 14.655], [1.142, 6.463, 19.599], [9.425, 1.826, 13.729], [5.005, 10.817, 15.262], [0.108, 1.032, 15.951], [3.287, 0.405, 14.874]]}, "run_times": ["melt and quench of 2 cells with the learned potential PET-MAD, 64 runs (162 atoms): 2,042 to 5,028 s each on 4 vCPUs (AMD EPYC, Intel Xeon).", "r²SCAN relaxation, 128 runs (162 atoms): 118 to 1,230 s each on 16 vCPUs (AMD EPYC, Intel Xeon).", "HSE06 single point, 4 runs (162 atoms): 370 to 527 s each on 16 vCPUs (AMD EPYC)."]}